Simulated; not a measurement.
{"formula": "Sr2BiSbO6", "space_group": "C2/m", "property": "spin–orbit splittings at the band edges", "method": {"name": "r²SCAN with spin–orbit coupling", "program": "dft", "known_error": "In our tests on 11 semiconductors with no atom heavier than tellurium, r²SCAN's split-off energies were typically 5% under the measured ones (in Carrier and Wei, arXiv:cond-mat/0403409), while its gaps are usually too narrow, and its spin splittings have had only one test against measurement (Sakano et al., arXiv:1205.3005)."}, "notes": ["The bands, and so the gap, were made self-consistent with spin–orbit coupling, with no atom moved.", "The crystal has an inversion, which with time reversal keeps every level twofold, so no band's spins are split.", "Coordinates of k are in the reciprocal axes of the conventional cell.", "The remaining notes are on the crystal's structure and ground state.", "With spin–orbit coupling a gap in r²SCAN is usually too narrow, so it needn't be nearer the real one than the gap without."], "structure": {"cell": {"a": 10.149, "b": 5.91, "c": 5.977, "beta": 124.51}, "sites": [["Sr", "4i", 0.246, 0, 0.7297], ["Bi", "2a", 0, 0, 0], ["Sb", "2d", 0, 0.5, 0.5], ["O", "4i", 0.2732, 0, 0.173], ["O", "8j", 0.0576, 0.2641, 0.3309]], "relaxed_in": "r²SCAN", "starting_structure": "a calculated one from the Alexandria database"}, "values": {"r²SCAN_gap_without_the_coupling_eV": 2.57, "r²SCAN_gap_with_the_coupling_eV": 2.31, "valence_top_at": "zone-boundary point k = (0.5, 0.5, −0.5)", "conduction_bottom_at": "zone-boundary point k = (0, 0, 0.5)", "valence_spin_splitting_meV": 0, "valence_spin_splitting_coefficient_α_eV_Å": 0, "conduction_spin_splitting_meV": 0, "conduction_spin_splitting_coefficient_α_eV_Å": 0}, "ground_state": {"method": "r²SCAN", "program": "dft", "energy_above_hull_meV_per_atom": 18, "magnetic_order": "none"}, "notes_on_the_results": {"notes": ["Without the coupling, neither edge is a threefold level that lies clear of the other bands, so no split-off energy is given.", "The remaining notes are on the crystal's structure and ground state.", "Another structure of this formula, one from Alexandria in space group P2_1/c, lies 13 meV per atom below the crystal.", "Without spin–orbit coupling, a wide gap in r²SCAN of an oxide of Bi is typically within about 10% of the measured edge of absorption."]}, "run_times": {"this_property": ["r²SCAN+SOC single point with band energies (10 atoms, 4×4×4 k-mesh, with a search for the band edges over many further k-points): 12 s on 16 vCPUs (AMD EPYC)."]}}